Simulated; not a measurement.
{"material": "amorphous SiO₂/largely crystalline HfO₂ with an oxide layer of 50% Nd and 50% U, at 3.6×10¹⁴ cations/cm²", "family": "thinner and thicker dipole layers between amorphous silica and largely crystalline hafnia", "design": {"dopant": "U", "codopant": "Nd", "share": 50, "cations": 4}, "added_cations_1e14_per_cm2": {"Nd": 1.81, "U": 1.81}, "method": "Learned potentials made this structure. NEP89 quenched the two films, and PET-MAD relaxed them, and then, with every mass set to 25 u, melted the middle of the stack at 5000 K, held it at 3200 K for 4.5 ps, cooled it to 1400 K in 9 ps and then to 100 K, and relaxed it. r²SCAN in our DFT code at 500 eV (PAW, Γ point, dipole correction) then relaxed it for up to 12 steps, towards 0.12 eV/Å. Atoms tagged 0 stayed where the potentials put them, and those tagged 2 moved as one body. The undoped stacks' and crystalline oxides' values were calculated beforehand in our DFT code, with the same PAW files. A threshold shift is the vacuum step of a blank, which is the same stack with a layer of HfO₂, less this stack's. The learned potential is poor for open 4f shells, so it melted La in place of Nd, and only the DFT relaxation tells the two apart. There Nd is trivalent, with its 4f electrons held in the core, so their levels are left out of the gap. The blank's layer has as many cations as this one. What HSE06 adds to the blank is taken from a blank with eight. No cell was tested for whether bonds still join the silica to the hafnia.", "check_against_measurements": "At this dose the method failed its check. With La, Al and Y, mean shifts from the blank were 0.165 V off, where predicting no shift gives 0.166, though the three came out in the measured order. From the stack with no layer, which wasn't the check's zero, they were 0.05 V off. The measured values were interpolated or scaled from other doses, and the other elements and quantities are unchecked at this one. No measured shift was compared for Nd. No measured shift was compared for U.", "limits": "There is no silicon channel, gate metal or fixed charge, and the layer was put at the interface by hand. The potentials have no explicit long-range electrostatics. PET-MAD's energies favour large dipoles more than r²SCAN's do, so it probably exaggerates differences between layers. The slab's free faces can set its gap. The melt's height is fixed by an assumed volume for each oxide, which the added thickness mostly repeats.", "note": "This is one small glass. Its step scatters from glass to glass by 0.6 to 1.2 V, depending on the layer, so only the mean of many is a prediction. A state's shares are as our DFT code divides it among the atoms, and another division would give other shares.", "caution": "Some of these results are doubtful; see the notes after them.", "zero_of_the_shifts": "The blank only adds HfO₂ to HfO₂, which should shift nothing, yet its vacuum step lies 0.21 ± 0.05 V from that of the stack with no layer, for an unknown cause. So the zero of these shifts is unsure by about that much, and those from the blank were mostly more negative than the measured ones.", "threshold_shift_of_all_cells_V": {"mean": -0.228, "standard_error": 0.063, "cells": 125, "mean_from_the_stack_with_no_layer": -0.016}, "r2SCAN": {"vacuum_step_hafnia_less_silica_eV": -1.048, "slab_gap_eV": 1.13, "highest_filled_state_shares": {"Si": 0.0, "O": 0.95, "Hf": 0.05, "U": 0.0, "Nd": 0.0}, "lowest_empty_state_shares": {"Si": 0.0, "O": 0.1, "Hf": 0.0, "U": 0.89, "Nd": 0.0}, "threshold_shift_V": -0.497, "largest_force_left_eV_per_angstrom": 0.213, "dopants": {"Nd": {"effective_coordination_number": 5.16, "oxygen_bond_angstrom": 2.406, "share_of_its_oxygens_on_Si": 0.08, "share_of_its_oxygens_on_Hf": 1.0}, "U": {"effective_coordination_number": 5.53, "oxygen_bond_angstrom": 2.072, "share_of_its_oxygens_on_Si": 0.5, "share_of_its_oxygens_on_Hf": 0.58}}, "Si_O_Si_bridges": 45, "oxygens_on_one_Si": 7, "O_O_bonds": 0}, "structure_from_the_learned_potentials": {"cell_angstrom": [10.5, 10.5, 28.0], "elements": "Si O Si Si Si O O O O Si O O Si O O O O O Si O O Si O O Si Si O Si O Si O O O O Si O O Si O Si O O O Si Si O Si Si Si O Si O O O Si O O O O O O O O Si O O O O O Si O O O Hf Hf Hf Hf Hf Hf O Hf O Hf O O O O O Hf Hf O O O O Hf O O O Hf O O O O O Hf O O O O Hf Hf Hf Hf O O O O O O O O Hf O Hf O O O Hf O O O O Hf O O O O Hf O Hf O O Hf O O O U O O O O O U Nd O O Nd", "tags": "1111011000111011111000110010011000100100011110010011110001100100001101111212212111112121222112222111121212112122121122111121122111221122222212221111111111111", "positions_angstrom": [[9.5, 8.815, 11.745], [1.779, 3.539, 18.782], [8.575, 7.351, 14.402], [2.259, 7.206, 9.353], [8.864, 7.868, 6.257], [10.078, 1.949, 11.699], [1.44, 5.938, 9.993], [5.533, 2.681, 6.595], [7.373, 4.471, 5.955], [2.384, 2.802, 8.81], [3.042, 8.642, 13.148], [9.216, 3.889, 10.199], [4.811, 5.262, 11.709], [10.433, 10.126, 8.486], [4.55, 9.678, 10.11], [8.669, 1.171, 9.683], [9.248, 8.111, 10.29], [3.172, 1.569, 9.554], [8.039, 7.537, 9.338], [9.747, 3.645, 5.306], [7.304, 3.575, 8.399], [9.928, 2.061, 5.686], [4.901, 7.089, 11.468], [0.554, 9.158, 12.064], [4.35, 5.27, 8.715], [6.373, 3.944, 7.105], [2.42, 8.208, 10.606], [0.784, 9.171, 7.473], [3.167, 4.187, 8.595], [1.715, 5.444, 11.522], [1.402, 6.691, 12.532], [6.188, 0.344, 5.576], [8.029, 0.079, 7.421], [1.421, 7.861, 8.159], [0.023, 3.264, 10.884], [2.064, 2.247, 7.347], [4.922, 0.519, 7.928], [5.848, 2.256, 11.943], [10.311, 8.581, 6.336], [8.949, 4.845, 6.087], [3.718, 6.763, 8.794], [4.769, 2.964, 15.489], [9.023, 7.852, 12.931], [8.49, 4.554, 8.944], [4.558, 0.71, 9.518], [1.906, 10.106, 6.79], [2.13, 1.106, 6.214], [8.677, 1.203, 11.312], [5.07, 1.144, 6.428], [5.334, 5.141, 7.446], [5.464, 8.533, 10.837], [5.888, 9.154, 12.288], [5.521, 1.612, 10.463], [7.928, 5.946, 9.527], [7.746, 10.481, 5.816], [3.649, 1.097, 5.63], [9.071, 6.394, 5.582], [5.179, 5.06, 10.075], [5.609, 3.852, 12.13], [9.815, 1.931, 7.315], [0.899, 1.515, 5.215], [8.654, 10.181, 11.841], [9.45, 4.824, 7.644], [9.256, 0.728, 8.254], [8.181, 7.773, 7.742], [7.981, 8.925, 5.376], [0.657, 4.303, 11.966], [7.468, 1.975, 12.035], [8.751, 1.072, 5.098], [1.872, 8.234, 12.13], [6.683, 8.245, 9.832], [1.074, 3.008, 9.707], [5.842, 4.736, 16.756], [7.067, 9.137, 22.472], [5.419, 7.866, 17.59], [8.817, 6.553, 21.374], [5.315, 1.301, 21.371], [3.27, 4.733, 18.886], [5.315, 6.551, 21.375], [7.197, 6.791, 17.39], [6.826, 5.228, 18.673], [9.222, 5.888, 14.594], [0.387, 1.599, 15.341], [3.202, 4.916, 11.685], [1.814, 10.432, 22.842], [0.046, 3.584, 15.498], [0.07, 5.144, 20.894], [2.027, 6.432, 19.242], [0.066, 9.14, 22.473], [1.815, 6.551, 21.378], [0.062, 10.394, 20.889], [9.417, 0.793, 14.475], [3.105, 5.521, 16.999], [3.564, 10.389, 20.887], [0.066, 3.888, 22.475], [7.067, 2.414, 21.083], [1.813, 2.738, 22.899], [5.181, 6.475, 19.142], [1.919, 7.304, 17.455], [5.083, 1.498, 13.15], [8.775, 6.096, 19.203], [8.817, 7.989, 22.9], [7.11, 1.21, 16.968], [5.315, 10.43, 22.844], [7.103, 10.448, 18.66], [0.067, 7.67, 21.083], [1.568, 7.132, 15.33], [0.078, 1.112, 17.177], [8.814, 10.43, 22.848], [3.767, 10.489, 18.673], [8.817, 1.302, 21.373], [3.566, 9.137, 22.472], [10.472, 10.417, 18.754], [1.816, 7.991, 22.902], [5.448, 1.24, 19.187], [3.378, 8.701, 17.636], [7.068, 10.387, 20.888], [3.565, 7.664, 21.086], [8.732, 9.12, 18.777], [1.874, 0.591, 19.214], [5.402, 9.241, 19.071], [5.784, 2.666, 17.402], [0.065, 2.422, 21.08], [4.403, 5.01, 15.403], [0.094, 6.007, 17.155], [7.067, 7.664, 21.084], [8.813, 5.18, 22.845], [4.083, 1.152, 14.892], [8.862, 1.134, 19.29], [2.483, 4.57, 14.627], [5.316, 2.738, 22.897], [3.562, 5.137, 20.892], [9.093, 7.491, 17.653], [0.482, 8.624, 17.852], [7.063, 5.138, 20.889], [3.565, 2.415, 21.084], [5.314, 5.179, 22.847], [3.564, 3.886, 22.475], [8.817, 2.738, 22.901], [1.813, 1.303, 21.369], [9.051, 8.26, 15.662], [5.316, 7.989, 22.898], [7.066, 3.886, 22.473], [1.816, 5.181, 22.854], [4.647, 7.155, 15.682], [7.696, 3.546, 18.161], [0.746, 5.399, 15.051], [6.96, 7.606, 14.345], [4.854, 5.79, 13.458], [6.752, 9.237, 16.998], [2.17, 1.119, 14.658], [5.054, 3.808, 18.927], [4.976, 8.007, 13.8], [10.084, 3.892, 18.71], [4.177, 1.046, 16.994], [5.047, 9.807, 14.807], [7.544, 10.332, 15.098]]}, "structure_after_r2SCAN": {"cell_angstrom": [10.5, 10.5, 28.0], "elements": "Si O Si Si Si O O O O Si O O Si O O O O O Si O O Si O O Si Si O Si O Si O O O O Si O O Si O Si O O O Si Si O Si Si Si O Si O O O Si O O O O O O O O Si O O O O O Si O O O Hf Hf Hf Hf Hf Hf O Hf O Hf O O O O O Hf Hf O O O O Hf O O O Hf O O O O O Hf O O O O Hf Hf Hf Hf O O O O O O O O Hf O Hf O O O Hf O O O O Hf O O O O Hf O Hf O O Hf O O O U O O O O O U Nd O O Nd", "tags": "1111011000111011111000110010011000100100011110010011110001100100001101111212212111112121222112222111121212112122121122111121122111221122222212221111111111111", "positions_angstrom": [[9.515, 8.787, 11.646], [1.689, 3.553, 18.589], [8.578, 7.261, 14.2], [2.258, 7.208, 9.344], [8.864, 7.868, 6.257], [10.11, 1.934, 11.677], [1.426, 5.95, 9.973], [5.533, 2.681, 6.595], [7.373, 4.471, 5.955], [2.384, 2.802, 8.81], [3.051, 8.724, 13.106], [9.21, 3.874, 10.19], [4.799, 5.186, 11.665], [10.433, 10.126, 8.486], [4.548, 9.703, 10.094], [8.681, 1.178, 9.679], [9.316, 8.126, 10.174], [3.178, 1.584, 9.566], [8.058, 7.53, 9.32], [9.747, 3.645, 5.306], [7.304, 3.575, 8.399], [9.928, 2.061, 5.686], [4.874, 7.157, 11.422], [0.541, 9.146, 12.059], [4.35, 5.27, 8.715], [6.373, 3.944, 7.105], [2.418, 8.237, 10.575], [0.784, 9.171, 7.473], [3.167, 4.187, 8.595], [1.713, 5.441, 11.494], [1.464, 6.703, 12.494], [6.188, 0.344, 5.576], [8.029, 0.079, 7.421], [1.421, 7.861, 8.159], [0.022, 3.262, 10.866], [2.064, 2.247, 7.347], [4.922, 0.519, 7.928], [5.875, 2.205, 11.876], [10.311, 8.581, 6.336], [8.949, 4.845, 6.087], [3.718, 6.763, 8.794], [4.592, 2.918, 15.261], [8.96, 7.733, 12.707], [8.489, 4.554, 8.942], [4.559, 0.726, 9.497], [1.906, 10.106, 6.79], [2.13, 1.106, 6.214], [8.707, 1.185, 11.31], [5.07, 1.144, 6.428], [5.334, 5.141, 7.446], [5.478, 8.565, 10.78], [5.925, 9.179, 12.241], [5.576, 1.62, 10.376], [7.934, 5.946, 9.538], [7.746, 10.481, 5.816], [3.649, 1.097, 5.63], [9.071, 6.394, 5.582], [5.218, 5.081, 10.059], [5.588, 3.783, 12.081], [9.815, 1.931, 7.315], [0.899, 1.515, 5.215], [8.658, 10.141, 11.779], [9.45, 4.824, 7.644], [9.256, 0.728, 8.254], [8.181, 7.773, 7.742], [7.981, 8.925, 5.376], [0.64, 4.317, 11.938], [7.485, 1.952, 12.011], [8.751, 1.072, 5.098], [1.882, 8.254, 12.101], [6.717, 8.265, 9.817], [1.072, 3.014, 9.692], [5.743, 4.67, 16.49], [7.02, 9.207, 22.206], [5.442, 7.883, 17.344], [8.77, 6.622, 21.107], [5.267, 1.371, 21.105], [3.168, 4.729, 18.647], [5.267, 6.62, 21.108], [7.107, 6.681, 17.074], [6.746, 5.197, 18.414], [9.192, 5.791, 14.395], [0.298, 1.582, 15.078], [3.193, 4.87, 11.586], [1.766, 10.502, 22.576], [0.082, 3.54, 15.625], [0.022, 5.214, 20.628], [1.976, 6.456, 18.983], [0.019, 9.209, 22.207], [1.767, 6.621, 21.112], [0.015, 10.463, 20.623], [9.29, 0.932, 14.169], [2.926, 5.457, 16.718], [3.516, 10.458, 20.621], [0.018, 3.957, 22.209], [7.019, 2.484, 20.817], [1.766, 2.807, 22.632], [5.134, 6.54, 18.837], [1.863, 7.389, 17.246], [5.078, 1.394, 13.022], [8.689, 6.167, 18.929], [8.769, 8.058, 22.634], [6.975, 1.137, 16.667], [5.267, 10.499, 22.577], [7.14, 10.504, 18.456], [0.019, 7.74, 20.817], [1.51, 7.128, 15.174], [-0.076, 0.789, 16.757], [8.766, 10.5, 22.581], [3.721, 10.502, 18.439], [8.769, 1.372, 21.106], [3.518, 9.207, 22.205], [10.444, 10.414, 18.518], [1.768, 8.061, 22.635], [5.414, 1.28, 18.925], [3.352, 8.715, 17.417], [7.02, 10.457, 20.621], [3.517, 7.733, 20.819], [8.734, 9.144, 18.768], [1.828, 0.614, 18.917], [5.422, 9.304, 18.727], [5.7, 2.629, 17.149], [0.018, 2.491, 20.814], [4.279, 4.934, 15.202], [-0.005, 6.005, 16.946], [7.019, 7.734, 20.818], [8.765, 5.249, 22.578], [4.002, 1.068, 14.699], [8.846, 1.193, 18.996], [2.364, 4.534, 14.341], [5.268, 2.807, 22.631], [3.514, 5.206, 20.625], [8.875, 7.664, 17.44], [0.381, 8.601, 17.635], [7.016, 5.208, 20.623], [3.517, 2.484, 20.818], [5.266, 5.248, 22.581], [3.517, 3.956, 22.208], [8.77, 2.808, 22.634], [1.765, 1.373, 21.103], [9.098, 8.251, 15.373], [5.268, 8.058, 22.632], [7.018, 3.955, 22.206], [1.768, 5.25, 22.588], [4.574, 7.118, 15.502], [7.652, 3.55, 17.905], [0.718, 5.358, 15.035], [6.958, 7.572, 14.22], [4.848, 5.76, 13.323], [7.133, 9.075, 16.909], [2.102, 1.076, 14.416], [4.978, 3.834, 18.661], [4.986, 7.994, 13.68], [10.002, 4.096, 18.453], [4.091, 1.033, 16.768], [5.122, 9.74, 14.783], [7.6, 10.242, 14.924]]}, "notes_on_the_results": {"known_limit": "Where our DFT code holds a lanthanide's 4f shell in the core, it uses pslibrary's PAW files with an added f projector. That projector was set by agreement with VASP, so a repeat in VASP isn't wholly independent. "}, "run_times": ["melt and quench of 2 cells with the learned potential PET-MAD, 64 runs (157 atoms): 1,991 to 5,179 s each on 4 vCPUs (AMD EPYC, Intel Xeon).", "r²SCAN relaxation in our DFT code, 126 runs (157 atoms): 367 to 2,082 s each on 16 vCPUs (AMD EPYC, Intel Xeon).", "HSE06 single point in our DFT code, 4 runs (157 atoms): 545 to 947 s each on 16 vCPUs (AMD EPYC)."]}